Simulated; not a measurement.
{"series": "Guests in place of Si at the coincidence interface of B20 CoSi(001) with Ti-terminated TiN(111)", "what_changes": "the guest", "about": "These values are gathered from the members' own records, and the series may have further members that aren't given here. A pair of members is compared in the methods that have both. The methods disagree on it if two put it in opposite orders, each by more than any stated margin, and it's otherwise too close to tell if one is within that margin. Signs are counted likewise. A percentage is null where the mean size is within the margin. Agreement between methods doesn't show that they're right.", "quantities": [{"quantity": "segregation energy, in eV: the guest's lowest form at the interface less its lowest in the bulk, so negative where it's bound", "methods_and_checks": [{"for": ["B in place of Si", "C in place of Si", "Al in place of Si", "P in place of Si", "Cl in place of Si", "Cu in place of Si", "As in place of Si", "Sb in place of Si"], "about": "r²SCAN relaxations, from a learned potential's search, with the other methods as single points on those structures, scaled to their own lattices. They're at 0 K, with one guest in a small periodic cell. A guest is kept to its named sort of site, in the bulk too, though it may prefer another. In our tests on 6 cases at interfaces, twice the area moved the lowest segregation energy by 0.04 eV on average (8% of the mean size, and at most 0.11 eV), and the change in the work of separation by 0.07 eV on average (8% of the mean size, and at most 0.18 eV). Harder searches on other potentials found a form over 0.05 eV lower, in the bulk or at the interface, in none of 20 random cases, and on the faces in 4 of 20. None of those tests had a compound wire or SiO2. Too few measurements could be compared to pass or fail our segregation energies at interfaces. Against the only one, a loosely measured enthalpy at Al's interface with Al₂O₃, r²SCAN bound the guest too weakly, by 57% of the measured size."}, {"for": ["Mn in place of Si", "Co in place of Si"], "about": "r²SCAN relaxations, from a learned potential's search, with the other methods as single points on those structures, scaled to their own lattices. They're at 0 K, with one guest in a small periodic cell. A guest is kept to its named sort of site, in the bulk too, though it may prefer another. In our tests on 6 cases at interfaces, twice the area moved the lowest segregation energy by 0.04 eV on average (8% of the mean size, and at most 0.11 eV), and the change in the work of separation by 0.07 eV on average (8% of the mean size, and at most 0.18 eV). Harder searches on other potentials found a form over 0.05 eV lower, in the bulk or at the interface, in none of 20 random cases, and on the faces in 4 of 20. None of those tests had a compound wire or SiO2. Too few measurements could be compared to pass or fail our segregation energies at interfaces. Against the only one, a loosely measured enthalpy at Al's interface with Al₂O₃, r²SCAN bound the guest too weakly, by 57% of the measured size."}], "members": [{"member": "B in place of Si", "note": "r²SCAN gives CoSi moments here that are probably that functional's error, and which have moved its values at such interfaces by up to about 30%. So the other methods are the better guide. In r²SCAN, at the interface, the cell without the guest is magnetic, which may be an artefact.", "r²SCAN": -1.21, "PBEsol": -1.14, "RPBE": -1.06}, {"member": "C in place of Si", "note": "r²SCAN gives CoSi moments here that are probably that functional's error, and which have moved its values at such interfaces by up to about 30%. So the other methods are the better guide. In r²SCAN, at the interface, the final single point has forces of up to 0.32 eV/Å, so the form may lie somewhat lower. In r²SCAN, at the interface, the cell without the guest is magnetic, which may be an artefact.", "r²SCAN": -2.37, "PBEsol": -2.24, "RPBE": -2.09}, {"member": "Al in place of Si", "note": "r²SCAN gives CoSi moments here that are probably that functional's error, and which have moved its values at such interfaces by up to about 30%. So the other methods are the better guide. In r²SCAN, at the interface, the cell without the guest is magnetic, which may be an artefact.", "r²SCAN": -0.2, "PBEsol": -0.17, "RPBE": -0.14}, {"member": "P in place of Si", "note": "r²SCAN gives CoSi moments here that are probably that functional's error, and which have moved its values at such interfaces by up to about 30%. So the other methods are the better guide. In r²SCAN, at the interface, the cell without the guest is magnetic, which may be an artefact.", "r²SCAN": -0.94, "PBEsol": -0.87, "RPBE": -0.87}, {"member": "Cl in place of Si", "note": "r²SCAN gives CoSi moments here that are probably that functional's error, and which have moved its values at such interfaces by up to about 30%. So the other methods are the better guide. In r²SCAN, at the interface, the final single point has forces of up to 0.27 eV/Å, so the form may lie somewhat lower. In r²SCAN, at the interface, the cell without the guest is magnetic, which may be an artefact.", "r²SCAN": -2.75, "PBEsol": -2.25, "RPBE": -2.3}, {"member": "Mn in place of Si", "note": "r²SCAN gives CoSi moments here that are probably that functional's error, and which have moved its values at such interfaces by up to about 30%. So the other methods are the better guide. In r²SCAN, at the interface, the cell without the guest is magnetic, which may be an artefact.", "r²SCAN": -0.8, "PBEsol": -0.55, "RPBE": -0.54}, {"member": "Co in place of Si", "note": "r²SCAN gives CoSi moments here that are probably that functional's error, and which have moved its values at such interfaces by up to about 30%. So the other methods are the better guide. In r²SCAN, at the interface, the cell without the guest is magnetic, which may be an artefact.", "r²SCAN": -0.91, "PBEsol": -0.91, "RPBE": -0.78}, {"member": "Cu in place of Si", "note": "r²SCAN gives CoSi moments here that are probably that functional's error, and which have moved its values at such interfaces by up to about 30%. So the other methods are the better guide. In r²SCAN, at the interface, the cell without the guest is magnetic, which may be an artefact.", "r²SCAN": -0.71, "PBEsol": -0.59, "RPBE": -0.55}, {"member": "As in place of Si", "note": "r²SCAN gives CoSi moments here that are probably that functional's error, and which have moved its values at such interfaces by up to about 30%. So the other methods are the better guide. In r²SCAN, at the interface, the cell without the guest is magnetic, which may be an artefact.", "r²SCAN": -0.87, "PBEsol": -0.77, "RPBE": -0.81}, {"member": "Sb in place of Si", "note": "r²SCAN gives CoSi moments here that are probably that functional's error, and which have moved its values at such interfaces by up to about 30%. So the other methods are the better guide. In r²SCAN, at the interface, the cell without the guest is magnetic, which may be an artefact.", "r²SCAN": -1.4, "PBEsol": -1.41, "RPBE": -1.34}], "agreement": {"margin": 0.05, "PBEsol against r²SCAN": {"on_each_member's_sign": {"agree": 10, "disagree": 0}, "on_each_pair's_order": {"agree": 41, "disagree": 0, "too_close_to_tell": 4}, "mean_difference": 0.126, "mean_absolute_difference_as_percent_of_the_mean_size": 10.5, "mean_absolute_difference_in_changes_between_members_as_percent_of_their_mean_size": 18.2}, "RPBE against r²SCAN": {"on_each_member's_sign": {"agree": 10, "disagree": 0}, "on_each_pair's_order": {"agree": 42, "disagree": 0, "too_close_to_tell": 3}, "mean_difference": 0.168, "mean_absolute_difference_as_percent_of_the_mean_size": 13.8, "mean_absolute_difference_in_changes_between_members_as_percent_of_their_mean_size": 16.4}}}, {"quantity": "change in the ideal work of separation, in eV for each guest, when the interface is parted into two free faces, with the guest on the face of the wire", "methods_and_checks": [{"for": ["B in place of Si", "C in place of Si", "Al in place of Si", "Cl in place of Si", "Cu in place of Si", "As in place of Si", "Sb in place of Si"], "about": "r²SCAN relaxations, from a learned potential's search, with the other methods as single points on those structures, scaled to their own lattices. They're at 0 K, with one guest in a small periodic cell. A guest is kept to its named sort of site, in the bulk too, though it may prefer another. In our tests on 6 cases at interfaces, twice the area moved the lowest segregation energy by 0.04 eV on average (8% of the mean size, and at most 0.11 eV), and the change in the work of separation by 0.07 eV on average (8% of the mean size, and at most 0.18 eV). Harder searches on other potentials found a form over 0.05 eV lower, in the bulk or at the interface, in none of 20 random cases, and on the faces in 4 of 20. None of those tests had a compound wire or SiO2. This sort missed its lab check, of the sign of a guest's effect on adhesion. With the guest in the lowest form that counted on either face, r²SCAN (in some cases r²SCAN+rVV10) had the right sign in 12 of 13 cases where it lowers a measured adhesion, and in 6 of 11 where it raises one (3 of 11 before we found values on oxides' faces unsound, and stopped counting them). With the guest kept on the wire's face those were 9 of 13 and 9 of 11. Most of the measurements are loose, and a bare face can be far more reactive than a real one."}, {"for": ["Mn in place of Si", "Co in place of Si"], "about": "r²SCAN relaxations, from a learned potential's search, with the other methods as single points on those structures, scaled to their own lattices. They're at 0 K, with one guest in a small periodic cell. A guest is kept to its named sort of site, in the bulk too, though it may prefer another. In our tests on 6 cases at interfaces, twice the area moved the lowest segregation energy by 0.04 eV on average (8% of the mean size, and at most 0.11 eV), and the change in the work of separation by 0.07 eV on average (8% of the mean size, and at most 0.18 eV). Harder searches on other potentials found a form over 0.05 eV lower, in the bulk or at the interface, in none of 20 random cases, and on the faces in 4 of 20. None of those tests had a compound wire or SiO2. This sort missed its lab check, of the sign of a guest's effect on adhesion. With the guest in the lowest form that counted on either face, r²SCAN (in some cases r²SCAN+rVV10) had the right sign in 12 of 13 cases where it lowers a measured adhesion, and in 6 of 11 where it raises one (3 of 11 before we found values on oxides' faces unsound, and stopped counting them). With the guest kept on the wire's face those were 9 of 13 and 9 of 11. Most of the measurements are loose, and a bare face can be far more reactive than a real one."}], "members": [{"member": "B in place of Si", "note": "r²SCAN gives CoSi moments here that are probably that functional's error, and which have moved its values at such interfaces by up to about 30%. So the other methods are the better guide. In r²SCAN, at the interface, the cell without the guest is magnetic, which may be an artefact. In r²SCAN, PBEsol and RPBE, on the faces, the cell without the guest is magnetic, and the guest can change its moments. The clean CoSi parts more easily within itself, so this isn't where the joint would break, and its own atoms may also gain by staying on the other face.", "r²SCAN": 0.95, "PBEsol": 0.95, "RPBE": 0.83}, {"member": "C in place of Si", "note": "r²SCAN gives CoSi moments here that are probably that functional's error, and which have moved its values at such interfaces by up to about 30%. So the other methods are the better guide. In r²SCAN, at the interface, the final single point has forces of up to 0.32 eV/Å, so the form may lie somewhat lower. In r²SCAN, at the interface, the cell without the guest is magnetic, which may be an artefact. In r²SCAN, PBEsol and RPBE, on the faces, the cell without the guest is magnetic, and the guest can change its moments. The clean CoSi parts more easily within itself, so this isn't where the joint would break, and its own atoms may also gain by staying on the other face.", "r²SCAN": 0.92, "PBEsol": 0.86, "RPBE": 0.74}, {"member": "Al in place of Si", "note": "r²SCAN gives CoSi moments here that are probably that functional's error, and which have moved its values at such interfaces by up to about 30%. So the other methods are the better guide. In r²SCAN, at the interface, the cell without the guest is magnetic, which may be an artefact. In r²SCAN, PBEsol and RPBE, on the faces, the cell without the guest is magnetic, and the guest can change its moments. The clean CoSi parts more easily within itself, so this isn't where the joint would break, and its own atoms may also gain by staying on the other face.", "r²SCAN": 0.2, "PBEsol": 0.18, "RPBE": 0.17}, {"member": "Cl in place of Si", "note": "r²SCAN gives CoSi moments here that are probably that functional's error, and which have moved its values at such interfaces by up to about 30%. So the other methods are the better guide. In r²SCAN, at the interface, the final single point has forces of up to 0.27 eV/Å, so the form may lie somewhat lower. In r²SCAN, at the interface, the cell without the guest is magnetic, which may be an artefact. In r²SCAN, PBEsol and RPBE, on the faces, the cell without the guest is magnetic, and the guest can change its moments. The clean CoSi parts more easily within itself, so this isn't where the joint would break, and its own atoms may also gain by staying on the other face.", "r²SCAN": -2.58, "PBEsol": -2.2, "RPBE": -2.43}, {"member": "Mn in place of Si", "r²SCAN": 0.47, "PBEsol": 0.28, "RPBE": 0.21}, {"member": "Co in place of Si", "r²SCAN": 0.51, "PBEsol": 0.61, "RPBE": 0.45}, {"member": "Cu in place of Si", "note": "r²SCAN gives CoSi moments here that are probably that functional's error, and which have moved its values at such interfaces by up to about 30%. So the other methods are the better guide. In r²SCAN, at the interface, the cell without the guest is magnetic, which may be an artefact. In r²SCAN, PBEsol and RPBE, on the faces, the cell without the guest is magnetic, and the guest can change its moments. The clean CoSi parts more easily within itself, so this isn't where the joint would break, and its own atoms may also gain by staying on the other face.", "r²SCAN": 0.6, "PBEsol": 0.5, "RPBE": 0.41}, {"member": "As in place of Si", "note": "r²SCAN gives CoSi moments here that are probably that functional's error, and which have moved its values at such interfaces by up to about 30%. So the other methods are the better guide. In r²SCAN, at the interface, the cell without the guest is magnetic, which may be an artefact. In r²SCAN, PBEsol and RPBE, on the faces, the cell without the guest is magnetic, and the guest can change its moments. The clean CoSi parts more easily within itself, so this isn't where the joint would break, and its own atoms may also gain by staying on the other face.", "r²SCAN": -0.87, "PBEsol": -0.74, "RPBE": -0.76}, {"member": "Sb in place of Si", "note": "r²SCAN gives CoSi moments here that are probably that functional's error, and which have moved its values at such interfaces by up to about 30%. So the other methods are the better guide. In r²SCAN, at the interface, the cell without the guest is magnetic, which may be an artefact. In r²SCAN, PBEsol and RPBE, on the faces, the cell without the guest is magnetic, and the guest can change its moments. The clean CoSi parts more easily within itself, so this isn't where the joint would break, and its own atoms may also gain by staying on the other face.", "r²SCAN": -1.69, "PBEsol": -1.44, "RPBE": -1.47}], "agreement": {"margin": 0.05, "PBEsol against r²SCAN": {"on_each_member's_sign": {"agree": 9, "disagree": 0}, "on_each_pair's_order": {"agree": 33, "disagree": 1, "too_close_to_tell": 2}, "mean_difference": 0.0544, "mean_absolute_difference_as_percent_of_the_mean_size": 14.0, "mean_absolute_difference_in_changes_between_members_as_percent_of_their_mean_size": 15.2}, "RPBE against r²SCAN": {"on_each_member's_sign": {"agree": 9, "disagree": 0}, "on_each_pair's_order": {"agree": 32, "disagree": 0, "too_close_to_tell": 4}, "mean_difference": -0.04, "mean_absolute_difference_as_percent_of_the_mean_size": 15.0, "mean_absolute_difference_in_changes_between_members_as_percent_of_their_mean_size": 14.3}}}, {"quantity": "change in the ideal work of separation, in eV for each guest, when the interface is parted into two free faces, with the guest on the face of the other material", "methods_and_checks": [{"for": ["B in place of Si", "C in place of Si", "Al in place of Si", "Cl in place of Si", "Cu in place of Si", "As in place of Si", "Sb in place of Si"], "about": "r²SCAN relaxations, from a learned potential's search, with the other methods as single points on those structures, scaled to their own lattices. They're at 0 K, with one guest in a small periodic cell. A guest is kept to its named sort of site, in the bulk too, though it may prefer another. In our tests on 6 cases at interfaces, twice the area moved the lowest segregation energy by 0.04 eV on average (8% of the mean size, and at most 0.11 eV), and the change in the work of separation by 0.07 eV on average (8% of the mean size, and at most 0.18 eV). Harder searches on other potentials found a form over 0.05 eV lower, in the bulk or at the interface, in none of 20 random cases, and on the faces in 4 of 20. None of those tests had a compound wire or SiO2. This sort missed its lab check, of the sign of a guest's effect on adhesion. With the guest in the lowest form that counted on either face, r²SCAN (in some cases r²SCAN+rVV10) had the right sign in 12 of 13 cases where it lowers a measured adhesion, and in 6 of 11 where it raises one (3 of 11 before we found values on oxides' faces unsound, and stopped counting them). With the guest kept on the wire's face those were 9 of 13 and 9 of 11. Most of the measurements are loose, and a bare face can be far more reactive than a real one."}, {"for": ["Mn in place of Si", "Co in place of Si"], "about": "r²SCAN relaxations, from a learned potential's search, with the other methods as single points on those structures, scaled to their own lattices. They're at 0 K, with one guest in a small periodic cell. A guest is kept to its named sort of site, in the bulk too, though it may prefer another. In our tests on 6 cases at interfaces, twice the area moved the lowest segregation energy by 0.04 eV on average (8% of the mean size, and at most 0.11 eV), and the change in the work of separation by 0.07 eV on average (8% of the mean size, and at most 0.18 eV). Harder searches on other potentials found a form over 0.05 eV lower, in the bulk or at the interface, in none of 20 random cases, and on the faces in 4 of 20. None of those tests had a compound wire or SiO2. This sort missed its lab check, of the sign of a guest's effect on adhesion. With the guest in the lowest form that counted on either face, r²SCAN (in some cases r²SCAN+rVV10) had the right sign in 12 of 13 cases where it lowers a measured adhesion, and in 6 of 11 where it raises one (3 of 11 before we found values on oxides' faces unsound, and stopped counting them). With the guest kept on the wire's face those were 9 of 13 and 9 of 11. Most of the measurements are loose, and a bare face can be far more reactive than a real one."}], "members": [{"member": "B in place of Si", "note": "r²SCAN gives CoSi moments here that are probably that functional's error, and which have moved its values at such interfaces by up to about 30%. So the other methods are the better guide. In r²SCAN, at the interface, the cell without the guest is magnetic, which may be an artefact. In r²SCAN, PBEsol and RPBE, on the faces, the cell without the guest is magnetic, and the guest can change its moments. The clean CoSi parts more easily within itself, so this isn't where the joint would break, and its own atoms may also gain by staying on the other face.", "r²SCAN": 2.55, "PBEsol": 3.07, "RPBE": 2.43}, {"member": "C in place of Si", "note": "r²SCAN gives CoSi moments here that are probably that functional's error, and which have moved its values at such interfaces by up to about 30%. So the other methods are the better guide. In r²SCAN, at the interface, the final single point has forces of up to 0.32 eV/Å, so the form may lie somewhat lower. In r²SCAN, at the interface, the cell without the guest is magnetic, which may be an artefact. In r²SCAN, PBEsol and RPBE, on the faces, the cell without the guest is magnetic, and the guest can change its moments. The clean CoSi parts more easily within itself, so this isn't where the joint would break, and its own atoms may also gain by staying on the other face.", "r²SCAN": 0.53, "PBEsol": 1.15, "RPBE": 0.47}, {"member": "Al in place of Si", "note": "r²SCAN gives CoSi moments here that are probably that functional's error, and which have moved its values at such interfaces by up to about 30%. So the other methods are the better guide. In r²SCAN, at the interface, the cell without the guest is magnetic, which may be an artefact. In r²SCAN, PBEsol and RPBE, on the faces, the cell without the guest is magnetic, and the guest can change its moments. The clean CoSi parts more easily within itself, so this isn't where the joint would break, and its own atoms may also gain by staying on the other face.", "r²SCAN": 2.41, "PBEsol": 2.72, "RPBE": 2.33}, {"member": "Cl in place of Si", "note": "r²SCAN gives CoSi moments here that are probably that functional's error, and which have moved its values at such interfaces by up to about 30%. So the other methods are the better guide. In r²SCAN, at the interface, the final single point has forces of up to 0.27 eV/Å, so the form may lie somewhat lower. In r²SCAN, at the interface, the cell without the guest is magnetic, which may be an artefact. In r²SCAN, PBEsol and RPBE, on the faces, the cell without the guest is magnetic, and the guest can change its moments. The clean CoSi parts more easily within itself, so this isn't where the joint would break, and its own atoms may also gain by staying on the other face.", "r²SCAN": -3.68, "PBEsol": -3.15, "RPBE": -3.56}, {"member": "Mn in place of Si", "r²SCAN": 2.39, "PBEsol": 2.64, "RPBE": 1.96}, {"member": "Co in place of Si", "r²SCAN": 2.01, "PBEsol": 2.29, "RPBE": 1.65}, {"member": "Cu in place of Si", "note": "r²SCAN gives CoSi moments here that are probably that functional's error, and which have moved its values at such interfaces by up to about 30%. So the other methods are the better guide. In r²SCAN, at the interface, the cell without the guest is magnetic, which may be an artefact. In r²SCAN, PBEsol and RPBE, on the faces, the cell without the guest is magnetic, and the guest can change its moments. The clean CoSi parts more easily within itself, so this isn't where the joint would break, and its own atoms may also gain by staying on the other face.", "r²SCAN": 1.49, "PBEsol": 1.69, "RPBE": 1.07}, {"member": "As in place of Si", "note": "r²SCAN gives CoSi moments here that are probably that functional's error, and which have moved its values at such interfaces by up to about 30%. So the other methods are the better guide. In r²SCAN, at the interface, the cell without the guest is magnetic, which may be an artefact. In r²SCAN, PBEsol and RPBE, on the faces, the cell without the guest is magnetic, and the guest can change its moments. The clean CoSi parts more easily within itself, so this isn't where the joint would break, and its own atoms may also gain by staying on the other face.", "r²SCAN": -0.71, "PBEsol": 0.05, "RPBE": -0.55}, {"member": "Sb in place of Si", "note": "r²SCAN gives CoSi moments here that are probably that functional's error, and which have moved its values at such interfaces by up to about 30%. So the other methods are the better guide. In r²SCAN, at the interface, the cell without the guest is magnetic, which may be an artefact. In r²SCAN, PBEsol and RPBE, on the faces, the cell without the guest is magnetic, and the guest can change its moments. The clean CoSi parts more easily within itself, so this isn't where the joint would break, and its own atoms may also gain by staying on the other face.", "r²SCAN": -1.32, "PBEsol": -0.44, "RPBE": -1.04}], "agreement": {"margin": 0.05, "PBEsol against r²SCAN": {"on_each_member's_sign": {"agree": 8, "disagree": 0, "too_close_to_tell": 1}, "on_each_pair's_order": {"agree": 35, "disagree": 0, "too_close_to_tell": 1}, "mean_difference": 0.483, "mean_absolute_difference_as_percent_of_the_mean_size": 25.5, "mean_absolute_difference_in_changes_between_members_as_percent_of_their_mean_size": 11.8}, "RPBE against r²SCAN": {"on_each_member's_sign": {"agree": 9, "disagree": 0}, "on_each_pair's_order": {"agree": 35, "disagree": 0, "too_close_to_tell": 1}, "mean_difference": -0.101, "mean_absolute_difference_as_percent_of_the_mean_size": 11.9, "mean_absolute_difference_in_changes_between_members_as_percent_of_their_mean_size": 12.8}}}]}